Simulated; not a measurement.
{"formula": "YSeF", "space_group": "P2_1/m", "property": "point defect", "of": {"defect": "F on Se's site", "site": ["Se", "2e", 0.1602, 0.25, 0.9885]}, "method": {"name": "HSE06 supercell at one k-point, with the atoms held where r²SCAN left them after a search in PBEsol, and corrected for its size", "program": "VASP 6.6.1, with our DFT code for the band gap and the permittivities, and pydefect 0.10.1 for the correction"}, "notes": ["Only the nearest neighbours are listed, so longer bonds may be left out.", "The remaining notes are on the crystal's structure and ground state.", "The gap in r²SCAN is typically 20 to 30% too narrow, by our tests."], "caution": "Some of these results are doubtful; see the notes after them.", "structure": {"cell": {"a": 9.982, "b": 4.086, "c": 13.033, "beta": 104.73}, "sites": [["Y", "2e", 0.0389, 0.25, 0.3799], ["Y", "2e", 0.377, 0.25, 0.8864], ["Y", "2e", 0.5443, 0.25, 0.3726], ["Y", "2e", 0.8831, 0.25, 0.8609], ["Se", "2e", 0.1602, 0.25, 0.9885], ["Se", "2e", 0.3289, 0.25, 0.4819], ["Se", "2e", 0.5868, 0.25, 0.7708], ["Se", "2e", 0.7579, 0.25, 0.2642], ["F", "2e", 0.0859, 0.25, 0.2062], ["F", "2e", 0.5503, 0.25, 0.0444], ["F", "2e", 0.9128, 0.25, 0.6935], ["F", "2e", 1.0189, 0.25, 0.5501]], "relaxed_in": "r²SCAN", "starting_structure": "a calculated one from the Materials Project"}, "values": {"host_band_gap_eV": 3.05, "stable_charges": [1, 0], "transition_levels": [{"charges": "+1/0", "above_valence_band_eV": 2.98, "below_conduction_band_eV": 0.07, "kind": "shallow donor"}]}, "ground_state": {"method": "r²SCAN", "program": "our DFT code", "energy_above_hull_meV_per_atom": 12, "magnetic_order": "none"}, "notes_on_the_results": {"notes": ["Charges from +1 to −1 were calculated, in a supercell of 72 atoms whose images lie 10.0 Å apart. There, at one mean-value k-point, away from Γ, VASP relaxed 14 defect structures with PBEsol, and then, with r²SCAN, the best at each charge that the defect held. A relaxation stops, often at its first step in the second functional, once it is predicted to gain under 4 meV more in the first or 8 meV in the second, and that gain is counted. One that runs out of steps may have up to 50 meV left. The size correction (after Kumagai and Oba) uses a static permittivity of 12.8 to 13.7 by axis. Of three sites it is on the one that is lowest at a charge of +1, by 0.02 and 0.08 eV in PBEsol. Its other charges were started only there, and on another site its levels may differ. Of the four sites that Se has, only three were calculated.", "VASP then ran HSE06 on two of the defect's structures and on the perfect cell, with the atoms held. Those are the states that were stable in r²SCAN or might become so, and the hybrid hasn't tested any other charge. The valence-band top is the perfect cell's highest level, moved by r²SCAN's step from its k-point to the true top, and the gap of 3.1 eV is HSE06's by our DFT code.", "As the Fermi level rises through the gap, the defect's charge goes from +1 to 0. (+1/0) is shallow: no deeper state of its electron was found, and a hydrogen-like model with a calculated band mass of 0.93 free-electron masses binds it by roughly 0.072 eV. No negative state was found to be stable in the gap.", "Counting from the valence-band top, the study from r²SCAN's energies, in the same gap, has (+1/0) shallow, about 0.072 eV from the conduction-band bottom by a hydrogen-like model.", "At a charge of +1, it has 2 Y at 2.27 Å and 1 F at 2.69 Å, where Se had 4 Y at 2.81 to 2.94 Å and 1 F at 3.11 Å (of which 2 Y are now 3.75 Å away), and lies 1.1 Å off the site, and one F atom has moved 1.5 Å towards the defect's site.", "In HSE06 some of the charge is in a band at a charge of 0, so that state is left out.", "At a charge of −1 the extra electrons spread widely from each of the search's usual starting structures that settled in PBEsol, whose conduction band lies too low. So four distorted starting structures were relaxed again at a k-point where that band lies 0.13 eV higher. None gave a settled structure with those electrons localised in the gap. A DX centre isn't ruled out.", "These further numbers aren't settled. A state at a charge of 0 isn't counted, since some of the charge is in a band. If it is counted, then by HSE06's own states, at +1 and 0, (+1/0) lies 0.08 eV inside the conduction band. The energy of so spread an electron depends on the cell. At its one k-point, the perfect crystal's lowest empty level lies 0.24 eV above the conduction-band bottom, and the electron gains up to 0.08 eV by exchange with itself.", "A shallow level's depth isn't the hybrid's own, since the model takes its mass and permittivity from the study in r²SCAN. HSE06 often makes so wide a gap too narrow, by a few tenths of an eV or, in the widest, by over 2 eV, so levels may lie further from one edge or both than is given, and one just inside the true gap may be missed."], "on_the_method": {"known_error": "This sort of defect wasn't checked systematically, but donors' levels deeper than 0.1 eV were 0.3 eV from measured ones on average, and anion vacancies' 0.5 eV."}}, "run_times": {"this_property": ["Our DFT code, r²SCAN single point (24 atoms, 18 k-points): 19 s on 4 vCPUs (AMD EPYC).", "Our DFT code, HSE06 single point with band energies (24 atoms, 18 k-points, bands at 2 k-points): 4.5 min on 16 vCPUs (AMD EPYC).", "Our DFT code, r²SCAN single point with band energies (24 atoms, 36 k-points, bands at 4 k-points): 11 s on 16 vCPUs (AMD EPYC).", "Our DFT code, r²SCAN DFPT Γ-point phonons, permittivity and Born charges with their ground state (24 atoms, 36 k-points, further k-points of its own for the field's response): 3.0 min on 16 vCPUs (AMD EPYC).", "pydefect, finite-size charge corrections, 13 runs: 2 s each on 4 vCPUs, summing to 26 s.", "Its runs, timed or not, include those on the perfect crystal, and the semilocal search for the defect's structures."]}}